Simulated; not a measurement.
{"material": "amorphous Ge₃₃Se₅₉Te₈", "nominal_atomic_percent": {"Ge": 33.0, "Se": 59.0, "Te": 8.0}, "how_its_cells_were_made": "A learned potential (a NEP) cooled 6 melts of about 100 atoms (starting temperature 1200 K) at 0.7 K/ps, under 0.3 GPa, and another, PET-MAD, annealed them. VASP, in r²SCAN+rVV10 without spin, then relaxed each glass's atoms and volume at 0 K. The melts were cooled under a load, which was chosen to bring six trial glasses near their measured densities. So fast a quench leaves more disorder than a real glass has, and the composition may really crystallise or unmix.", "cell": "Number 6 of 6. One cell's values scatter about the glass's.", "atoms_in_the_cell": {"Ge": 33, "Se": 59, "Te": 8}, "structure": {"method": "A learned potential's quench, last relaxed in r²SCAN+rVV10 by our DFT code.", "cubic_cell_side_angstrom": 14.678, "positions_angstrom": {"Ge": [[12.23, 3.92, 13.48], [12.46, 9.6, 7.75], [7.09, 14.65, 10.84], [7.73, 11.99, 8.35], [13.44, 7.3, 0.66], [1.07, 4.7, 5.68], [7.96, 2.36, 5.34], [3.08, 3.24, 8.52], [12.01, 13.6, 3.13], [4.18, 12.79, 12.51], [10.33, 4.17, 4.7], [13.72, 6.19, 8.7], [10.93, 6.91, 12.8], [12.54, 6.26, 4.28], [6.74, 3.25, 8.96], [9.61, 12.33, 1.59], [5.85, 9.96, 7.08], [12.86, 0.0, 14.25], [10.13, 1.22, 12.53], [11.11, 12.18, 6.74], [0.82, 12.95, 2.56], [7.43, 6.4, 11.08], [4.32, 8.19, 5.03], [7.16, 11.25, 14.63], [12.69, 1.08, 10.87], [14.15, 2.65, 8.12], [4.9, 1.96, 5.8], [0.7, 9.92, 9.81], [3.82, 4.76, 3.39], [4.74, 6.7, 12.67], [2.64, 0.56, 0.21], [14.46, 8.05, 12.14], [3.32, 3.62, 14.56]], "Se": [[3.58, 1.12, 7.55], [4.07, 8.44, 7.42], [11.67, 7.58, 8.55], [13.52, 0.44, 8.74], [2.95, 14.03, 2.2], [8.42, 3.54, 3.38], [0.72, 8.19, 14.29], [10.88, 2.67, 10.81], [13.89, 0.2, 2.3], [6.86, 9.08, 13.72], [7.58, 11.36, 2.3], [1.4, 2.56, 0.79], [4.17, 10.77, 11.26], [11.79, 11.5, 2.04], [11.4, 13.96, 11.81], [3.02, 5.09, 7.01], [9.99, 5.05, 13.82], [1.57, 5.44, 3.49], [7.82, 1.0, 12.85], [11.46, 10.1, 5.64], [7.75, 1.12, 8.85], [6.71, 5.39, 13.1], [11.02, 1.82, 14.67], [9.96, 2.61, 6.53], [5.49, 12.26, 7.58], [1.1, 3.28, 9.77], [3.74, 2.43, 3.81], [5.31, 12.71, 14.59], [5.44, 6.22, 4.31], [11.66, 11.53, 8.94], [13.01, 6.17, 11.71], [9.3, 12.02, 13.91], [8.35, 4.96, 9.41], [12.34, 4.11, 8.32], [0.13, 9.82, 7.51], [1.59, 7.85, 10.61], [13.59, 10.15, 11.38], [0.41, 11.09, 1.35], [8.2, 12.56, 10.6], [5.4, 7.49, 10.52], [1.04, 12.51, 4.94], [9.85, 14.46, 2.65], [4.58, 8.51, 14.23], [6.27, 9.54, 4.8], [14.22, 6.47, 6.14], [13.7, 4.98, 0.64], [4.46, 5.22, 1.19], [7.88, 9.62, 8.27], [4.76, 14.6, 11.01], [11.62, 8.52, 14.38], [2.58, 9.08, 3.71], [6.61, 0.43, 5.19], [6.3, 3.81, 6.58], [4.74, 3.7, 10.17], [4.68, 1.69, 14.38], [12.28, 4.06, 3.38], [10.37, 6.46, 5.28], [8.95, 13.11, 6.64], [0.3, 2.47, 5.89]], "Te": [[9.3, 8.2, 11.29], [1.79, 13.83, 12.85], [13.54, 8.32, 3.03], [2.65, 5.12, 12.52], [14.38, 1.76, 12.71], [12.58, 14.01, 5.62], [2.56, 11.68, 9.52], [3.29, 11.41, 4.56]]}}, "density": {"method": "The volume that VASP's r²SCAN+rVV10 gave after the learned potential's quench.", "known_error": "It was about 4% under the measured density in 32 chalcogenide glasses and films.", "g_per_cm3": 4.24}, "thermal_conductivity": {"method": "Calculated by the harmonic theory of Allen and Feldman, in r²SCAN+rVV10 without spin, by our plane-wave PAW DFT code. That relaxed the cell's atoms again at its volume, to 0.003 eV/Å, and found its force constants by perturbation theory, at 300 eV and Γ. They were interpolated to 4×4×4 wavevectors, with the long-ranged forces of the Born charges. A mode's diffusivity sums its couplings to the others by the heat flux, and we gave that sum's delta function a Gaussian's standard deviation of 0.39 meV, which is four spacings of the lower half of the modes. The modes have Bose–Einstein statistics, and the structure is frozen at every temperature. Anharmonicity, the long free paths of sound waves, any electrons' heat and a film's interfaces are left out.", "known_error": "It usually reads low, and it failed its check on changes. For about 35 chalcogenide glasses and films at room temperature, it gave a median of about 0.75 of the measured value, and 0.6 to 1.15 for eight in ten. Most bulk selenides read about 0.7, as did Ge₂Sb₂Te₅, the best-measured film, while one laboratory's films and two Te-rich glasses mostly read high. It followed the changes among bulk Ge–Ga–Se glasses, but among like tellurides it did worse than assuming none. Other temperatures are unchecked, and many such glasses soften or crystallise below 600 K.", "at_300_k_w_per_m_k": 0.156, "along_x_y_and_z_at_300_k_w_per_m_k": [0.177, 0.14, 0.15], "by_temperature_w_per_m_k": {"100 K": 0.138, "150 K": 0.147, "200 K": 0.152, "250 K": 0.154, "300 K": 0.156, "400 K": 0.157, "500 K": 0.158, "600 K": 0.158}}, "dielectric_response": {"method": "Perturbation theory in r²SCAN+rVV10 by our DFT code, on one shifted k-point, with the ions' part from the harmonic modes at Γ. One soft mode can dominate that part in a cell.", "known_error": "These weren't checked against measurements, and defect levels in a quenched cell's gap can inflate them. In 99 chalcogenide cells the electronic constant was a median 6% above that of a method in VASP, and the static one 9%.", "electronic_dielectric_constant": 7.05, "static_dielectric_constant": 11.7, "mean_born_charges_e": {"Ge": 2.42, "Se": -1.29, "Te": -0.49}}, "run_times": ["r²SCAN+rVV10 relaxation, perturbation theory with a field and Allen–Feldman sums in our DFT code (100 atoms): 1,361 s on 16 vCPUs (AMD EPYC)."]}